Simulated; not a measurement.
{"formula": "Cu2NiGeS4", "space_group": "C2", "property": "altermagnetism and spin splitting", "method": {"name": "r²SCAN", "program": "dft", "known_error": "Its classing of a given order agreed with a second analysis for all 137 antiferromagnets in our tests, so it is as sure as the calculated order and structure."}, "notes": ["These values belong to the calculated collinear order, which may well not be the real one, and another order would have others.", "The remaining notes are on the crystal's structure and ground state.", "r²SCAN can choose the wrong magnetic order, or give one to a crystal that really has none."], "caution": "The crystal's structure or ground state is in some doubt; see the notes after the results.", "values": {"is_altermagnet": false, "largest_spin_moment_within_a_sphere_μB": 1.22}, "structure": {"cell": {"a": 11.593, "b": 5.265, "c": 10.536, "beta": 116.92}, "sites": [["Cu", "4c", 0.2487, 0, 0.1266], ["Cu", "4c", 0.2489, 0.501, 0.3763], ["Ni", "4c", 0.016, 0.001, 0.7584], ["Ge", "2a", 0, 0.5166, 0], ["Ge", "2b", 0, 0.4857, 0.5], ["S", "4c", 0.1217, 0.2399, 0.432], ["S", "4c", 0.1223, 0.7582, 0.1914], ["S", "4c", 0.125, 0.7411, 0.6817], ["S", "4c", 0.1264, 0.2641, 0.9435]], "relaxed_in": "r²SCAN", "starting_structure": "a calculated one from the Alexandria database"}, "ground_state": {"method": "r²SCAN", "program": "dft", "energy_above_hull_meV_per_atom": 10, "magnetic_order": "antiferromagnetic"}, "notes_on_the_results": {"notes": ["In the calculated order, spins are opposed in 1/3 of the Ni–Ni pairs at 5.27 Å and in none at 5.29 Å. The real crystal's pattern can be another.", "It isn't an altermagnet, since a translation takes one spin's atoms to the other's, which makes the two spins' bands the same at every k-point. None of the orders that were searched is one.", "The remaining notes are on the crystal's structure and ground state.", "The crystal's relaxation began in space group I-42m with 8 atoms in the primitive cell, and didn't keep that symmetry.", "Calculated moments can open a gap as narrow as this crystal's in one that is really a metal, as r²SCAN's do in TaSe₂, though a real gap may also be wider."]}}